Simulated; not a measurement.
{"formula": "ZnP4", "space_group": "P4_12_12", "property": "Raman spectrum", "method": {"name": "harmonic modes at Γ, from force constants, Born charges and Raman tensors by perturbation theory in r²SCAN, with Placzek's formula for a powder's areas at 532 nm and 300 K, off resonance", "program": "The DFT code, with our own scripts for the modes, their symmetries and their areas", "known_error": "In our tests on 40 insulators, half of 110 measured Raman lines were met within 1.4%, and nine in ten within 7%; none of those crystals had an imaginary mode at Γ."}, "notes": ["Strongest means of largest area. Widths aren't calculated, and a narrow line may stand taller.", "A mode whose frequency is imaginary or zero has no Raman strength.", "Only a few kinds of bond are examined in naming a mode's motion, so it may also stretch others.", "Polar modes are given at their transverse frequencies, with only the Raman area that is scattered within about 15 cm⁻¹ of those. Their longitudinal and oblique waves scatter at other frequencies, and are left out of the lines, the total and the shares.", "A negative frequency is an imaginary one.", "The remaining notes are on the crystal's structure and ground state.", "The gap in r²SCAN is typically 20 to 30% too narrow, by our tests."], "caution": "Some of these results are doubtful; see the notes after them.", "structure": {"cell": {"a": 5.021, "c": 14.531}, "sites": [["Zn", "4a", 0.1969, 0.1969, 0], ["P", "8b", 0.0122, 0.8988, 0.1251], ["P", "8b", 0.0748, 0.6813, 0.799]], "relaxed_in": "r²SCAN", "starting_structure": "a calculated one from the Materials Project"}, "values": {"lines_allowed_by_symmetry": 36, "strongest_line_cm-1": null, "strongest_line_percent_of_area": null, "strongest_line_efficiency_1e-9_per_cm_per_sr": null, "total_efficiency_1e-9_per_cm_per_sr": null, "lines": [{"frequency_cm-1": -25, "symmetry": "B1", "area_percent_of_strongest": null, "kinetic_energy_and_motion": "Zn 98%"}, {"frequency_cm-1": 23, "symmetry": "E", "area_percent_of_strongest": null, "kinetic_energy_and_motion": "Zn 87%"}, {"frequency_cm-1": 65, "symmetry": "A1", "area_percent_of_strongest": null, "kinetic_energy_and_motion": "Zn 58%, P 42%"}, {"frequency_cm-1": 73, "symmetry": "B2", "area_percent_of_strongest": null, "kinetic_energy_and_motion": "P 54%, Zn 46%"}, {"frequency_cm-1": 74, "symmetry": "B1", "area_percent_of_strongest": null, "kinetic_energy_and_motion": "P 94%"}, {"frequency_cm-1": 108, "symmetry": "E", "area_percent_of_strongest": null, "kinetic_energy_and_motion": "Zn 84%, P 16%"}, {"frequency_cm-1": 121, "symmetry": "B1", "area_percent_of_strongest": null, "kinetic_energy_and_motion": "Zn 81%, P 19%"}, {"frequency_cm-1": 128, "symmetry": "E", "area_percent_of_strongest": null, "kinetic_energy_and_motion": "Zn 70%, P 30%"}, {"frequency_cm-1": 131, "symmetry": "A1", "area_percent_of_strongest": null, "kinetic_energy_and_motion": "P 66%, Zn 34%"}, {"frequency_cm-1": 150, "symmetry": "E", "area_percent_of_strongest": null, "kinetic_energy_and_motion": "P 94%"}, {"frequency_cm-1": 166, "symmetry": "E", "area_percent_of_strongest": null, "kinetic_energy_and_motion": "P 99%"}, {"frequency_cm-1": 168, "symmetry": "B2", "area_percent_of_strongest": null, "kinetic_energy_and_motion": "Zn 51%, P 49%"}, {"frequency_cm-1": 179, "symmetry": "B1", "area_percent_of_strongest": null, "kinetic_energy_and_motion": "P 97%"}, {"frequency_cm-1": 204, "symmetry": "E", "area_percent_of_strongest": null, "kinetic_energy_and_motion": "P 99%"}, {"frequency_cm-1": 219, "symmetry": "B1", "area_percent_of_strongest": null, "kinetic_energy_and_motion": "P 94%"}, {"frequency_cm-1": 240, "symmetry": "A1", "area_percent_of_strongest": null, "kinetic_energy_and_motion": "P 97%"}, {"frequency_cm-1": 250, "symmetry": "E", "area_percent_of_strongest": null, "kinetic_energy_and_motion": "P 95%"}, {"frequency_cm-1": 259, "symmetry": "B2", "area_percent_of_strongest": null, "kinetic_energy_and_motion": "P 97%"}, {"frequency_cm-1": 271, "symmetry": "E", "area_percent_of_strongest": null, "kinetic_energy_and_motion": "P 98%"}, {"frequency_cm-1": 272, "symmetry": "B1", "area_percent_of_strongest": null, "kinetic_energy_and_motion": "P 95%"}, {"frequency_cm-1": 275, "symmetry": "A1", "area_percent_of_strongest": null, "kinetic_energy_and_motion": "P 95%"}, {"frequency_cm-1": 288, "symmetry": "B2", "area_percent_of_strongest": null, "kinetic_energy_and_motion": "P 100%"}, {"frequency_cm-1": 295, "symmetry": "E", "area_percent_of_strongest": null, "kinetic_energy_and_motion": "P 91%"}, {"frequency_cm-1": 399, "symmetry": "A1", "area_percent_of_strongest": null, "kinetic_energy_and_motion": "P 100%; stretches P–P"}, {"frequency_cm-1": 401, "symmetry": "E", "area_percent_of_strongest": null, "kinetic_energy_and_motion": "P 100%; stretches P–P"}, {"frequency_cm-1": 403, "symmetry": "B1", "area_percent_of_strongest": null, "kinetic_energy_and_motion": "P 100%; stretches P–P"}, {"frequency_cm-1": 423, "symmetry": "A1", "area_percent_of_strongest": null, "kinetic_energy_and_motion": "P 100%; stretches P–P"}, {"frequency_cm-1": 425, "symmetry": "E", "area_percent_of_strongest": null, "kinetic_energy_and_motion": "P 100%; stretches P–P"}, {"frequency_cm-1": 428, "symmetry": "B2", "area_percent_of_strongest": null, "kinetic_energy_and_motion": "P 100%; stretches P–P"}, {"frequency_cm-1": 443, "symmetry": "B2", "area_percent_of_strongest": null, "kinetic_energy_and_motion": "P 100%; stretches P–P"}, {"frequency_cm-1": 447, "symmetry": "E", "area_percent_of_strongest": null, "kinetic_energy_and_motion": "P 100%; stretches P–P"}, {"frequency_cm-1": 464, "symmetry": "A1", "area_percent_of_strongest": null, "kinetic_energy_and_motion": "P 100%; stretches P–P"}, {"frequency_cm-1": 464, "symmetry": "E", "area_percent_of_strongest": null, "kinetic_energy_and_motion": "P 100%; stretches P–P"}, {"frequency_cm-1": 468, "symmetry": "B1", "area_percent_of_strongest": null, "kinetic_energy_and_motion": "P 100%; stretches P–P"}, {"frequency_cm-1": 477, "symmetry": "B2", "area_percent_of_strongest": null, "kinetic_energy_and_motion": "P 100%; stretches P–P"}, {"frequency_cm-1": 478, "symmetry": "E", "area_percent_of_strongest": null, "kinetic_energy_and_motion": "P 100%; stretches P–P"}], "optical_modes_by_where_symmetry_allows_them": {"Raman": "7A1 + 8B1 + 7B2", "infrared": "7A2", "Raman and infrared": "14E"}, "mean_electronic_permittivity": 13.05}, "ground_state": {"method": "r²SCAN", "program": "dft", "energy_above_hull_meV_per_atom": 57, "magnetic_order": "none"}, "notes_on_the_results": {"notes": ["Its lines under 50 cm⁻¹ aren't counted among the strongest, in the shares or in the efficiencies. They lie close to the laser's own line, and their areas go nearly as the inverse square of an unsure frequency. As calculated, and in percent of the strongest line above 50 cm⁻¹, the area is 7 at 23 cm⁻¹.", "By the unsettled areas, the line of largest area above 50 cm⁻¹, at 399 cm⁻¹ and of symmetry A1, has an efficiency of 19509 × 10⁻⁹ per cm and steradian, and 64% of the area of all the transverse lines above 50 cm⁻¹. Together, they have 30646 × 10⁻⁹ per cm and steradian.", "No strongest line or area counts as a value, since the structure is unstable as calculated.", "In the vibration at 399 cm⁻¹, with the largest move of an atom taken as 0.1 Å, the first-order changes of length include 0.00 to +0.12 Å for P–P (2.18 to 2.24 Å long, and changing most at 2.19) and −0.06 to −0.04 Å for Zn–P (2.53 to 2.78 Å long, and changing most at 2.78).", "For the three strongest lines above 50 cm⁻¹ by the unsettled areas, the sites with at least 15% of the kinetic energy are: P1 (62%) and P2 (38%) in the A1 line at 399 cm⁻¹; Zn (58%), P1 (27%) and P2 (15%) in the A1 line at 65 cm⁻¹; P2 (99%) in the A1 line at 423 cm⁻¹. An element's sites are numbered in the structure's order.", "With a least direct gap of only 1.20 eV in r²SCAN, the Raman strengths are rough, and in our test a gap of 1.2 eV gave ZnO the wrong strongest line. They grow fast as a gap narrows, so any error in the gap shows in them, and a laser of 2.33 eV that is near the real gap, or above it, gives other strengths, by resonance.", "An imaginary frequency means that in r²SCAN the crystal would distort along that vibration. Moving the atoms along the vibration at 25i cm⁻¹ would lower the space group to P2_12_12_1.", "The polar mode at 23 cm⁻¹ is so soft that a small error in the forces would move it far.", "Its harmonic spectrum, by frozen waves, has a mode of 26i cm⁻¹ at Γ, so the crystal may distort at 0 K, and all of this is for the undistorted structure."]}, "run_times": {"this_property": ["r²SCAN DFPT Γ-point phonons, permittivity and Born charges with their ground state (20 atoms, 72 k-points, further k-points of its own for the field's response): 92 s on 16 vCPUs (AMD EPYC).", "r²SCAN DFPT Γ-point phonons with their ground state (20 atoms, 256 k-points): 2.6 min on 16 vCPUs (AMD EPYC).", "r²SCAN DFPT Raman tensors and χ⁽²⁾ with their ground state (20 atoms, 50 k-points, 324-point k-mesh for the density and further k-points of its own for the field's response): 5.5 min on 16 vCPUs (AMD EPYC).", "Together these used 2.6 vCPU-hours."]}}